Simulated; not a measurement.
{"fragment": "H", "formula": "H", "covered_by": "O*, 15 in the cell, or 12.1 a nm²", "face": "tetragonal WSi₂(112)", "about": "Part of a network of reactions for the thermal atomic layer deposition of WSi2 on itself. The slab was cut from the crystal at rev-vdW-DF2's lattice (a = 3.226, c = 7.858 Å), and is 8.4 Å thick, with its lowest 57% of atoms held and Si outermost. In rev-vdW-DF2 it had the lowest surface energy of 19 endings of 9 low-index faces that aren't polar, each in its smallest cell, at chemical potentials midway between those of the film's equilibria with its two neighbouring solids. In rev-vdW-DF2's tests of this slab with Cl, CO and an adatom, a finer k-mesh than the energies' moved an energy of adsorption by up to 0.005 eV (0.3%), a wider cell (where the site was the same) by 0.04 eV (2.4%), and more held layers by 0.09 eV (5.5%), where the percentages are of those energies' mean size. Its outer atoms shift off their symmetric places, in patterns that lie within 0.02 eV a cell of one another. The film is taken to be this form of the crystal, though it may grow in another, or be amorphous.", "method": "Plane-wave PAW DFT in our DFT code. rev-vdW-DF2 made the structures and vibrations, from starts that learned potentials proposed, and r²SCAN+rVV10, optB88-vdW and RPBE are single points on those structures. optB88-vdW is close kin to rev-vdW-DF2, so their agreement shows little. RPBE has no dispersion, so it binds large fragments too weakly, to the slab and to each other. A star marks what is adsorbed. Energies are electronic, with no zero-point energy unless they say so. PET-MAD ran with D3 dispersion. The slab is W24Si60, with its lowest 48 atoms held, in a cell of 1.24 nm² by 22.5 Å, with a dipole correction. Its k-mesh is 2×2 shifted for structures and 3×3 for energies, which are extrapolated from a Gaussian smearing of 0.2 eV. Each energy had a search for lower electronic states. rev-vdW-DF2's also tested for a magnet, and the other methods have spin only where it found one. In a bond or a structure the slab's atoms are marked (s) and the layer's (l), and z is from the slab's highest atom under the layer alone. Atoms count as bonded within 1.22 times the sum of their covalent radii plus 0.1 Å, and hollows of different stacking aren't told apart. Wavenumbers are with the slab held still, so by the reduced mass the stretch of a bond to one of its atoms is too low, by up to about half where that atom is much the lighter. The layer is held still too, so the stretch of a heavy atom's bond to one of its light atoms can be several times too low. The layer's copies are spectators, and whatever the equation names is added to them. Every structure has that same count, which stay whole on the slab but are arranged anew, and its energy is taken against the layer alone, as its own search arranged it, which needn't be the lowest way. What is added can squeeze the spectators into the rest of a small cell, which can cost more than on a wide face at this coverage. Only a metal atom that is added, bare or in a complex, may bond to spectators, and not if one of its ligands is their like. Any other bond to one counts as another species, and so as another step. Whether such a layer would form, or last at a process's temperature, isn't tested here.", "the_layer_alone_in_rev-vdW-DF2": {"copies_by_their_bonds": {"O to 2 Si": 9, "O to 2 Si and 1 W": 6}, "copies_under_a_slab_atom": 3, "it_rebuilds_the_face": "It moves atoms of the slab by up to about 1.4 Å."}, "known_errors": ["Against 9 binding energies of H, O and small molecules on Ru, Rh and Ir, derived from measurements, the mean absolute error was 0.33 eV (29% of the mean size) in rev-vdW-DF2, 0.49 (43%) in r²SCAN+rVV10, 0.33 (29%) in optB88-vdW and 0.29 (25%) in RPBE. In rev-vdW-DF2, all of them were too strong. RPBE's error is mostly that of NH₃ and two alkanes, which it binds too weakly or not at all. In rev-vdW-DF2, 7 differences between them of over 0.2 eV (0.61 on average) were 25% off, and 100% had the right sign. So rev-vdW-DF2 missed our pass mark (0.2 eV and 25%, with differences under 50% off and 85% right in sign). Trends between faces are barely tested. No measured case had a halogen, a precursor or a large ligand, or was on Mo or a compound.", "That check is of clean faces. Among spectators only two values were checked, water's binding among O on Ru and CO's barrier to burning among O on Rh (with 0.44 of a layer, against the measured 0.5), and the mean absolute error was 0.18 eV (20% of the mean size) in rev-vdW-DF2, 0.33 (37%) in r²SCAN+rVV10, 0.18 (21%) in optB88-vdW and 0.27 (30%) in RPBE. These are too few for a pass.", "A lower arrangement may exist. A fragment that is no step's reactant has seldom had such a start.", "Of 161 random states and tops on covered faces, a search twice as long from another seed found one lower by over 0.1 eV for 29 (18%), by 1.12 eV at most, and only a higher one for 25. It found one for 1 of the 2 that had none.", "In 14 random cases with no spin in the narrower cells, VASP's r²SCAN+rVV10 gave the saddles' heights over their two ends within 0.008 eV of this program's on average (1.0% of their mean size), and 0.04 eV at worst."], "search": "The learned potential PET-MAD relaxed 124 starts, and then 64 changes to the lowest. Some were set aside, as it bonded to a spectator (9 starts); one of the slab's atoms left its site (7 starts). Another learned potential relaxed the lowest again. DFT relaxed 7 of the proposed structures. The given state is from one that was taken from the path of a step.", "reaction": "0.5 H2(g) → H*", "its_energy_eV": {"covered": {"rev-vdW-DF2": -0.06, "r²SCAN+rVV10": -0.33, "optB88-vdW": -0.02, "RPBE": 0.07, "range": "0.40 eV, 333% of their mean size (0.31 eV without RPBE)", "signs": "differ, but only by RPBE's"}, "clean": {"rev-vdW-DF2": -0.57, "r²SCAN+rVV10": -0.68, "optB88-vdW": -0.58, "RPBE": -0.52}}, "rise_from_the_clean_face_eV": {"rev-vdW-DF2": 0.51, "r²SCAN+rVV10": 0.35, "optB88-vdW": 0.56, "RPBE": 0.59, "range": "0.24 eV, 48% of their mean size (0.21 eV without RPBE)", "signs": "agree"}, "in_rev-vdW-DF2": {"bonded": "H to 1 W", "bonded_on_the_clean_face": "H to 1 Si", "bonds_to_the_slab_Å": {"H1–W(s)": [1.78]}, "bader_charge_e": -0.28, "work_function_eV": {"the_layer_alone": 5.66, "with_it": 5.69}, "wavenumbers_cm-1": "332 591 1754", "to_the_nearest_spectators_Å": ["H1–O(l) 2.59", "H1–O(l) 2.60", "H1–O(l) 2.67"], "structure_Å": "H1 0.00 0.00 -0.33; W(s) 0.66 -0.66 -1.85; O(l) -1.50 -1.85 0.66; O(l) -0.82 2.47 -0.29; O(l) 2.58 -0.68 -0.26"}, "notes_on_the_results": {"doubts": ["H*, with the layer, moves an atom of the slab by about 1.7 Å, so it doesn't simply lie on the face as that was cut."]}, "run_times": ["a search for a fragment's layers with the learned potential PET-MAD (113 atoms): 4,256 s on 16 vCPUs (AMD EPYC).", "anneals by molecular dynamics, and relaxations with a learned potential, and not DFT (99 atoms): 131 s on one shared H100.", "relaxations with a learned potential, and not DFT, 2 runs (99 to 100 atoms): 2 s each on one shared H100.", "rev-vdW-DF2 relaxation of a slab in our DFT code, 10 runs (99 to 100 atoms): 47 to 166 s each on 16 vCPUs (AMD EPYC, Intel Xeon).", "rev-vdW-DF2 single point on a slab in our DFT code, with a search for lower electronic states, 5 runs (99 to 100 atoms): 33 to 419 s each on 16 vCPUs (AMD EPYC, Intel Xeon).", "a search for a fragment's poses with the learned potential PET-MAD (85 atoms): 98 s on 16 vCPUs (AMD EPYC).", "a search for a fragment's poses among spectators with the learned potential PET-MAD (100 atoms): 890 s on 16 vCPUs (Intel Xeon).", "r²SCAN+rVV10 single point on a slab in our DFT code, with a search for lower electronic states, 2 runs (99 to 100 atoms): 174 to 212 s each on 16 vCPUs (AMD EPYC, Intel Xeon).", "optB88-vdW single point on a slab in our DFT code, with a search for lower electronic states, 2 runs (99 to 100 atoms): 32 to 43 s each on 16 vCPUs (AMD EPYC).", "RPBE single point on a slab in our DFT code, with a search for lower electronic states, 2 runs (99 to 100 atoms): 28 to 46 s each on 16 vCPUs (AMD EPYC, Intel Xeon).", "rev-vdW-DF2 force constants of an adsorbate by finite differences in our DFT code (100 atoms): 63 s on 16 vCPUs (AMD EPYC)."]}